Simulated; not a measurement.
{"formula": "La4NiFe3O12", "space_group": "P-1", "property": "band gap", "method": {"name": "HSE06, without phonons or spin–orbit coupling", "program": "dft", "known_error": "In our tests HSE06 and r²SCAN disagreed on which magnets are half-metals, as on Co₂MnSi and Co₂FeSi, and we have no test of one spin's gap against measurement."}, "notes": ["HSE06 exaggerates a metal's splitting of the spins, and can make a half-metal of one that really has no such gap, or no moments.", "The calculation keeps the crystal's symmetry, so it could miss a gap that needs orbitals or charges to order, or atoms to pair.", "The remaining notes are on the crystal's structure and ground state.", "r²SCAN+U can choose the wrong magnetic order, or give one to a crystal that really has none."], "caution": "The crystal's structure or ground state is in some doubt; see the notes after the results.", "structure": {"cell": {"a": 5.538, "b": 5.537, "c": 7.856, "alpha": 89.98, "beta": 89.73, "gamma": 90.06}, "sites": [["La", "2i", 0.0065, 0.4695, 0.248], ["La", "2i", 0.4951, 0.9717, 0.2476], ["Ni", "1a", 0, 0, 0], ["Fe", "1b", 0, 0, 0.5], ["Fe", "1e", 0.5, 0.5, 0], ["Fe", "1h", 0.5, 0.5, 0.5], ["O", "2i", 0.0723, 0.9872, 0.75], ["O", "2i", 0.2139, 0.7141, 0.4608], ["O", "2i", 0.2295, 0.7186, 0.0383], ["O", "2i", 0.2852, 0.2131, 0.4601], ["O", "2i", 0.2821, 0.2274, 0.0392], ["O", "2i", 0.4249, 0.4861, 0.7487]], "relaxed_in": "r²SCAN+U (U = 2.4 eV on Ni and 2.5 eV on Fe)", "starting_structure": "a calculated one from the Materials Project"}, "values": {"band_gap_eV": 0.0, "gap_of_one_spin_eV": 3.07, "sizes_of_the_largest_moments_within_atomic_spheres_μB": {"Fe": 3.96, "Ni": 1.53}}, "ground_state": {"method": "r²SCAN+U", "program": "dft", "energy_above_hull_meV_per_atom": 9, "band_gap_eV": 0.0, "magnetic_order": "ferrimagnetic"}, "notes_on_the_results": {"notes": ["It is a half-metal in HSE06: the minority spin has a gap of 3.07 eV, with the Fermi level about 0.7 eV above the gap's lower edge.", "HSE06's result is from a start with the d or f orbitals filled another way.", "From the usual start a spin shrank or turned over, and the run ended 12 meV per atom higher, with no atom moved.", "In r²SCAN+U it is a half-metal too.", "The remaining notes are on the crystal's structure and ground state.", "The ground state's Fermi level lies about 1.0 eV below a gap of about 0.9 eV, with 1 hole between them for every 20 atoms.", "The crystal comes out as a metal with its U, which suits insulators: a U favours moments, and an order of charges or orbitals that would open a gap can be missed."]}, "run_times": {"this_property": ["HSE06 single point with band energies, 2 runs (20 atoms, 64 k-points, bands at 5 k-points, spin-polarised): 29 to 44 min each on 16 vCPUs (AMD EPYC).", "PBEsol+U single point, 2 runs (20 atoms, 12 k-points, spin-polarised): 10 to 11 s each on 4 vCPUs (AMD EPYC).", "PBEsol+U search for the lowest filling of the orbitals (20 atoms, 12 k-points, spin-polarised, light settings): 62 s on 4 vCPUs (AMD EPYC).", "Together these used 19 vCPU-hours."]}}